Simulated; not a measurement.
{"formula": "K2SnTe3O12", "space_group": "R-3m", "property": "refractive index and optical absorption", "method": {"name": "r²SCAN by independent particles, moved to HSE06's gap, without excitons, local fields, phonons or spin–orbit coupling", "program": "dft", "known_error": "In our tests on 54 crystals with direct gaps over 1.2 eV, it missed the refractive index measured below the gap by 3% on average, while Abbe numbers were about a quarter too high, and absorption near the edge was often only half the measured."}, "notes": ["If p, d or f levels of Te form a band edge, spin–orbit coupling mixes them, which can brighten a weak or forbidden transition, though not one that parity forbids.", "The onsets share the error of HSE06's gap. In our tests on 31 oxides and halides of Zn, Cd, Ga, In, Ge, Sn or Sb, HSE06's gap was nearly always narrower than the measured one, by 0.55 eV on average.", "The remaining notes are on the crystal's structure and ground state.", "The gap of an oxide of Zn, Cd, In or tetravalent Sn in r²SCAN is often half the real one."], "structure": {"cell": {"a": 7.216, "c": 17.542}, "sites": [["K", "6c", 0, 0, 0.3702], ["Sn", "3a", 0, 0, 0], ["Te", "9d", 0.5, 0, 0.5], ["O", "18h", 0.1316, 0.8684, 0.1878], ["O", "18h", 0.1386, 0.8614, 0.9384]], "relaxed_in": "r²SCAN", "starting_structure": "a guess, made by putting other elements into another crystal's structure, and relaxing or resizing it with learned potentials"}, "values": {"refractive_index_at_long_wavelengths": 1.79, "electronic_permittivity": 3.22, "refractive_index_at_589_nm": 1.83, "refractive_index_at_589_nm_by_polarisation": {"across c": 1.82, "along c": 1.85}, "birefringence_at_long_wavelengths": 0.022, "birefringence_at_589_nm": 0.023, "abbe_number": 30, "onset_of_direct_absorption_at_1_per_μm_eV": 3.81, "onset_above_band_gap_eV": 0.94, "onset_of_direct_absorption_at_10_per_μm_eV": 4.68, "direct_absorption_at_589_nm_per_μm": 0, "efficiency_of_an_ideal_solar_cell_0.5_μm_thick_by_direct_absorption_percent": 0.4}, "ground_state": {"method": "r²SCAN", "program": "dft", "energy_above_hull_meV_per_atom": 0, "magnetic_order": "none"}, "notes_on_the_results": {"notes": ["Every transition is moved up by 1.03 eV, which makes the least direct gap 3.08 eV, as in HSE06. The band gap in HSE06 is 2.87 eV, and without phonons nothing is absorbed between the two.", "The transition across r²SCAN's least direct gap, at Γ, is forbidden or nearly so: its Kane energy 2|p|²/m is under 0.01 eV. The first transition at that point whose mean Kane energy is 1 eV or more lies 0.75 eV higher.", "Direct absorption that is under 1 per μm, but can still matter in a thick piece, begins at the least direct gap of 3.08 eV.", "The polarisations' onsets lie close together: their spread, from where one reaches 1 per μm to where all do, is 0.07 eV.", "Up to 10 eV, the mean ε₂, smoothed by 0.1 eV, has a peak of 1.5 at 7.3 eV.", "Sunlight (AM1.5G) offers 2.6 mA/cm² above the band gap of 2.87 eV, of which a film 500 nm thick on a mirror, with no reflection at its front, absorbs 0.2 by direct transitions. With only the radiative loss of a perfect absorber with that gap, a film's efficiency would be 0.4%."]}, "run_times": {"this_property": ["HSE06 single point with band energies (18 atoms, 50 k-points, bands at 3 k-points): 55 s on 16 vCPUs (Intel Xeon).", "r²SCAN single point with independent-particle optics (18 atoms, 4×4×4 k-mesh, 132 bands, k·p interpolation between the k-points): 74 s on 4 vCPUs (Intel Xeon).", "r²SCAN single point with independent-particle optics (18 atoms, 4×4×4 k-mesh, 1 k-point for the optics, 27 empty bands): 23 s on 4 vCPUs (Intel Xeon).", "Together these used 21 vCPU-minutes."]}}